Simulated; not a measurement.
{"formula": "PdAlF6", "space_group": "P-1", "property": "relaxed structure and formation energy", "method": {"name": "r²SCAN", "program": "dft", "known_error": "On oxides and halides in our tests, it missed measured formation enthalpies by 0.07 eV per atom and volumes by 1% on average. Its competing phases and elements may have used any of our builds. Put on one zero, their energies agreed within 0.13 meV per atom in nine of ten, but about one magnetic run in fifty ended in another state."}, "notes": ["A learned potential took the relaxation's first steps, and DFT finished it. No distortion of lower symmetry was looked for, except any that an order of spins or orbitals brings, so the crystal may be unstable against one.", "The hull is built from a list of measured and predicted phases of these elements, in the same method. Most of those were relaxed by a learned potential and then loosely by DFT, which in a few left the potential's cell as it was.", "In our tests the cohesive energies of 22 transition metals missed by 0.4 eV per atom on average, and a compound carries its elements' errors in proportion.", "A label such as F1 counts that element's sites, in the structure's order.", "The formation energy is relative to fcc Pd (ferromagnetic in r²SCAN, unlike the real metal; the moments lower that metal by about 10 meV per Pd atom), fcc Al and F₂ molecules.", "Our list of phases has no other structure of this formula, so none was compared.", "Its gap is called direct or indirect in the zone of the magnetic cell, which is twice as large as the crystal's primitive cell and folds its bands.", "r²SCAN can choose the wrong magnetic order, or give one to a crystal that really has none."], "caution": "Some of these results are doubtful; see the notes after them.", "values": {"formation_energy_eV_per_atom": -2.602, "energy_above_hull_meV_per_atom": 74, "cohesive_energy_eV_per_atom": 4.22, "band_gap_eV": 1.13, "gap_is_direct": false, "least_direct_gap_eV": 1.15, "density_g_per_cm3": 4.47, "volume_Å3_per_atom": 11.48, "magnetic_order": "antiferromagnetic", "kind_of_order_is_decided_in_this_method": false, "net_moment_μB_per_formula_unit": 0.0, "dimensions_of_bonding": 3, "is_polar": false, "nearest_neighbours_Å": {"Al–F": 1.76, "Pd–F": 1.96}, "neighbours": {"Pd": "6 F (2 at 1.96, 2 at 1.97 and 2 at 2.17 Å)", "Al": "6 F (2 at 1.76 and 4 at 1.84 Å) [AlF₆ octahedron]", "F1": "1 Al at 1.84 Å and 1 Pd at 1.96 Å (Al–F–Pd 138°)", "F2": "1 Al at 1.84 Å and 1 Pd at 1.97 Å (Al–F–Pd 137°)", "F3": "1 Al at 1.76 Å and 1 Pd at 2.17 Å (Al–F–Pd 139°)"}, "shortest_distances_of_other_pairs_Å": {"Pd–Al": 3.54}, "lowest_mixture_of_other_formulas": [{"formula": "AlF3", "space_group": "R-3c", "share_of_atoms": 0.5, "formation_energy_eV_per_atom": -3.87, "structure_is_from": "the Materials Project"}, {"formula": "PdF3", "space_group": "R-3", "share_of_atoms": 0.5, "formation_energy_eV_per_atom": -1.483, "structure_is_from": "our own calculations"}], "energy_above_that_mixture_meV_per_atom": 74}, "structure": {"cell": {"a": 4.837, "b": 4.889, "c": 5.19, "alpha": 62.76, "beta": 89.71, "gamma": 61.13}, "sites": [["Pd", "1a", 0, 0, 0], ["Al", "1f", 0.5, 0, 0.5], ["F", "2i", 0.1251, 0.1398, 0.2571], ["F", "2i", 0.2571, 0.1453, 0.7368], ["F", "2i", 0.4195, 0.4438, 0.2759]], "relaxed_in": "r²SCAN", "before_relaxation": {"source": "a calculated one from the Alexandria database", "space_group": "P-1", "cell": {"a": 4.967, "b": 5.022, "c": 5.276, "alpha": 62.28, "beta": 89.75, "gamma": 61.25}, "sites": [["Pd", "1a", 0, 0, 0], ["Al", "1f", 0.5, 0, 0.5], ["F", "2i", 0.1325, 0.1328, 0.257], ["F", "2i", 0.2574, 0.1375, 0.7358], ["F", "2i", 0.4114, 0.4434, 0.2766]]}}, "notes_on_the_results": {"notes": ["The lowest orders that were compared lie within 1 meV per magnetic atom of each other, so in this method the crystal would order only below about 10 K, if at all, unless other pairs of spins couple more strongly.", "Through its 6 F, Pd shares corners with 6 Al. Through its 6 F, Al shares corners with 6 Pd.", "The magnetic order is undecided, since the lowest states are too close to rank with confidence.", "The gap depends on the order: in r²SCAN and on the same k-points, another state, with a net moment of 1.0 μB per formula unit, has a gap that is 0.14 eV narrower.", "Without a U, the gap in r²SCAN of a compound with moments on an open d shell can be several times too narrow."]}, "run_times": {"relaxation_and_ground_state": ["The learned potential PET-MAD, first guess at the structure, which DFT may not use (8 atoms): 12 s on 4 vCPUs (AMD EPYC).", "r²SCAN single point, 8 runs (8 atoms): from 8 s (120 k-points, light settings) to 13 s (144 k-points, spin-polarised, light settings) on 4 vCPUs (AMD EPYC), summing to 84 s.", "r²SCAN single point, 8 runs (16 atoms, spin-polarised): from 5 s (72 k-points, light settings) to 12 s (224 k-points) on 16 vCPUs (AMD EPYC), summing to 55 s.", "r²SCAN relaxation, 3 runs (8 atoms, spin-polarised): from 13 s (120 k-points, 10 steps) to 14 s (448 k-points, 2 steps) on 16 vCPUs (AMD EPYC), summing to 40 s.", "r²SCAN single point with band energies, 2 runs (16 atoms, 224 k-points, spin-polarised): 16 s (bands at 30 k-points) and 25 s (bands at 179 k-points) on 16 vCPUs (AMD EPYC).", "Together these used 43 vCPU-minutes."]}}